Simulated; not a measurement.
{"formula": "BaSrZn2O2Se2", "space_group": "P3m1", "property": "Raman spectrum", "method": {"name": "harmonic modes at Γ, from force constants, Born charges and Raman tensors by perturbation theory in r²SCAN, with Placzek's formula for a powder's areas at 532 nm and 300 K, off resonance", "program": "The DFT code, with our own scripts for the modes, their symmetries and their areas", "known_error": "In our tests on 40 insulators, half of 110 measured Raman lines were met within 1.4%, and nine in ten within 7%; the line of largest area was the one that is measured strongest in 8 of 10 crystals (whose spectra we took from memory), and no efficiency was set against a measured one."}, "notes": ["Strongest means of largest area. Widths aren't calculated, and a narrow line may stand taller.", "Only a few kinds of bond are examined in naming a mode's motion, so it may also stretch others.", "Polar modes are given at their transverse frequencies, with only the Raman area that is scattered within about 15 cm⁻¹ of those. Their longitudinal and oblique waves scatter at other frequencies, and are left out of the lines, the total and the shares.", "Stability away from Γ wasn't calculated.", "The remaining notes are on the crystal's structure and ground state.", "The gap in r²SCAN is typically 20 to 30% too narrow, by our tests."], "caution": "Some of these results are doubtful; see the notes after them.", "structure": {"cell": {"a": 4.091, "c": 12.048}, "sites": [["Ba", "1a", 0, 0, 0], ["Sr", "1b", "1/3", "2/3", 0.4996], ["Zn", "1c", "2/3", "1/3", 0.2891], ["Zn", "1c", "2/3", "1/3", 0.7716], ["O", "1c", "2/3", "1/3", 0.4456], ["O", "1c", "2/3", "1/3", 0.9285], ["Se", "1a", 0, 0, 0.6974], ["Se", "1b", "1/3", "2/3", 0.2145]], "relaxed_in": "r²SCAN", "starting_structure": "a calculated one from the Open Quantum Materials Database"}, "values": {"lines_allowed_by_symmetry": 14, "strongest_line_cm-1": 69, "strongest_line_percent_of_area": 24, "strongest_line_efficiency_1e-9_per_cm_per_sr": 100, "total_efficiency_1e-9_per_cm_per_sr": 420, "lines": [{"frequency_cm-1": 49, "symmetry": "E", "area_percent_of_strongest": null, "kinetic_energy_and_motion": "Zn 28%, Se 26%, Ba 25%"}, {"frequency_cm-1": 69, "symmetry": "E", "area_percent_of_strongest": 100, "kinetic_energy_and_motion": "Ba 36%, Se 28%, Zn 24%"}, {"frequency_cm-1": 87, "symmetry": "E", "area_percent_of_strongest": 55, "kinetic_energy_and_motion": "Sr 48%, Zn 21%, Se 20%"}, {"frequency_cm-1": 91, "symmetry": "A1", "area_percent_of_strongest": "<1", "kinetic_energy_and_motion": "Zn 35%, Ba 24%, Se 21%"}, {"frequency_cm-1": 118, "symmetry": "A1", "area_percent_of_strongest": 20, "kinetic_energy_and_motion": "Se 54%, Ba 41%"}, {"frequency_cm-1": 130, "symmetry": "A1", "area_percent_of_strongest": 28, "kinetic_energy_and_motion": "Sr 55%, Se 44%"}, {"frequency_cm-1": 157, "symmetry": "E", "area_percent_of_strongest": 43, "kinetic_energy_and_motion": "Zn 52%, Se 48%; stretches Zn–Se"}, {"frequency_cm-1": 159, "symmetry": "E", "area_percent_of_strongest": 69, "kinetic_energy_and_motion": "Zn 52%, Se 48%; stretches Zn–Se"}, {"frequency_cm-1": 192, "symmetry": "A1", "area_percent_of_strongest": 5, "kinetic_energy_and_motion": "Zn 61%, Se 23%; shifts ZnO groups"}, {"frequency_cm-1": 200, "symmetry": "A1", "area_percent_of_strongest": 1, "kinetic_energy_and_motion": "Zn 49%, Se 29%"}, {"frequency_cm-1": 301, "symmetry": "E", "area_percent_of_strongest": 63, "kinetic_energy_and_motion": "O 93%; turns ZnO groups"}, {"frequency_cm-1": 313, "symmetry": "E", "area_percent_of_strongest": 18, "kinetic_energy_and_motion": "O 89%; turns ZnO groups"}, {"frequency_cm-1": 535, "symmetry": "A1", "area_percent_of_strongest": 3, "kinetic_energy_and_motion": "O 86%; stretches Zn–O"}, {"frequency_cm-1": 598, "symmetry": "A1", "area_percent_of_strongest": 7, "kinetic_energy_and_motion": "O 87%; stretches Zn–O"}], "optical_modes_by_where_symmetry_allows_them": {"Raman and infrared": "7A1 + 7E"}, "mean_electronic_permittivity": 4.88}, "ground_state": {"method": "r²SCAN", "program": "dft", "energy_above_hull_meV_per_atom": 24, "magnetic_order": "none"}, "notes_on_the_results": {"notes": ["Its lines under 50 cm⁻¹ aren't counted among the strongest, in the shares or in the efficiencies. They lie close to the laser's own line, and their areas go nearly as the inverse square of an unsure frequency. As calculated, and in percent of the strongest line above 50 cm⁻¹, the area is 8 at 49 cm⁻¹.", "The line at 159 cm⁻¹ is 69% as strong as the strongest, so the calculation's error could make them change places.", "For the three strongest lines above 50 cm⁻¹, the sites with at least 15% of the kinetic energy are: Ba (36%), Se1 (23%) and Zn2 (20%) in the E line at 69 cm⁻¹; Zn1 (51%) and Se2 (48%) in the E line at 159 cm⁻¹; O2 (92%) in the E line at 301 cm⁻¹. An element's sites are numbered in the structure's order.", "With a least direct gap of only 2.59 eV in r²SCAN, the Raman strengths are rough, and in our test a gap of 1.2 eV gave ZnO the wrong strongest line. They grow fast as a gap narrows, so any error in the gap shows in them, and a laser of 2.33 eV that is near the real gap, or above it, gives other strengths, by resonance."]}, "run_times": {"this_property": ["r²SCAN DFPT Γ-point phonons, permittivity and Born charges with their ground state (8 atoms, 144 k-points, further k-points of its own for the field's response): 45 s on 16 vCPUs (AMD EPYC).", "r²SCAN DFPT Raman tensors and χ⁽²⁾ with their ground state (8 atoms, 72 k-points, 400-point k-mesh for the density and further k-points of its own for the field's response): 3.0 min on 16 vCPUs (AMD EPYC).", "Together these used 61 vCPU-minutes."]}}